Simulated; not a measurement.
{"formula": "CsS3", "space_group": "P-1", "property": "band gap under pressure", "method": {"name": "r²SCAN+rVV10, from cells of slightly less and more volume with the shape and atoms relaxed, at 0 K", "program": "dft", "known_error": "In our tests of r²SCAN on nine mostly stiff crystals without moments, the gap's dE/d ln V was on average 1.0 eV from the measured one and its dE/dP 7 meV per GPa, though a soft crystal's error per GPa can be many times that."}, "notes": ["The remaining notes are on the crystal's structure and ground state.", "The gap in r²SCAN+rVV10 is typically 20 to 30% too narrow, by our tests."], "caution": "Some of these results are doubtful; see the notes after them.", "structure": {"cell": {"a": 4.598, "b": 9.148, "c": 11.563, "alpha": 85.32, "beta": 84.54, "gamma": 89.32}, "sites": [["Cs", "2i", 0.0491, 0.3292, 0.403], ["Cs", "2i", 0.1024, 0.6957, 0.1128], ["S", "2i", 0.2015, 0.0097, 0.7082], ["S", "2i", 0.3598, 0.213, 0.133], ["S", "2i", 0.3604, 0.9677, 0.8712], ["S", "2i", 0.4163, 0.6078, 0.8322], ["S", "2i", 0.4702, 0.3479, 0.6468], ["S", "2i", 0.495, 0.1365, 0.5994]], "relaxed_in": "r²SCAN+rVV10", "starting_structure": "a measured one from the Crystallography Open Database"}, "values": {"gap_slope_with_pressure_meV_per_GPa": -84.5, "gap_slope_with_log_volume_eV": 1.28, "least_direct_gap_slope_with_log_volume_eV": 0.36, "hydrostatic_bulk_modulus_GPa": 15.2}, "ground_state": {"method": "r²SCAN+rVV10", "program": "dft", "energy_above_hull_meV_per_atom": 0, "band_gap_eV": 1.78, "magnetic_order": "none"}, "notes_on_the_results": {"notes": ["With 2% less and more volume (steps of 0.02 in ln V), and the shape and atoms relaxed, the pressure changes by +0.32 and −0.29 GPa, which is a bulk modulus of 15.2 GPa. Each 1% of volume changes a by 0.57%, b by 0.31% and c by 0.12%, and the angles too.", "The r²SCAN+rVV10 gap changes by −26 meV when squeezed and by +25 meV when stretched, so dE/d ln V is 1.28 eV and dE/dP is −84.5 meV per GPa.", "The least direct gap changes by −7 meV when squeezed and by +7 meV when stretched, so its dE/d ln V is 0.36 eV and its dE/dP is −23.6 meV per GPa.", "A slope of under 1 eV in the volume is within the method's error, so even its sign is unsure."]}, "run_times": {"this_property": ["r²SCAN+rVV10 relaxation in a fixed cell, 9 runs (16 atoms, 84 k-points): from 12 s (1 step) to 55 s (6 steps) on 16 vCPUs (AMD EPYC), summing to 5.2 min.", "r²SCAN+rVV10 single point with band energies, 3 runs (16 atoms, 20 k-points, bands at 36 k-points): 8 to 10 s each on 16 vCPUs (AMD EPYC), summing to 28 s.", "Together these used 90 vCPU-minutes."]}}